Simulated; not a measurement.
{"formula": "GdScO3", "space_group": "P6_3/mmc", "property": "a calculation that gave no result", "of": {"calculation": "magnetocrystalline anisotropy", "settings": {"functional": "r2SCAN", "self-consistent": true}}, "method": {"name": "magnetocrystalline anisotropy, for the crystal as relaxed in r²SCAN", "program": "dft"}, "notes": ["The remaining notes are on the crystal's structure and ground state.", "The gap in r²SCAN is typically 20 to 30% too narrow, by our tests.", "r²SCAN can choose the wrong magnetic order, or give one to a crystal that really has none."], "structure": {"cell": {"a": 3.611, "c": 12.298}, "sites": [["Gd", "2a", 0, 0, 0], ["Sc", "2c", "1/3", "2/3", 0.25], ["O", "2b", 0, 0, 0.25], ["O", "4f", "1/3", "2/3", 0.0836]], "relaxed_in": "r²SCAN", "starting_structure": "a calculated one from the Alexandria database"}, "ground_state": {"method": "r²SCAN", "program": "dft", "energy_above_hull_meV_per_atom": 42, "magnetic_order": "antiferromagnetic"}, "notes_on_the_results": {"notes": ["The anisotropy is not settled, since the spins' response to spin–orbit coupling comes out unstable. An unstable response may be the method's fault, or the calculated collinear order may be no minimum.", "The remaining notes are on the crystal's structure and ground state.", "The crystal lies 42 meV per atom above another structure of this formula, a measured one (COD 1539552) in space group Pnma."]}, "run_times": {"this_calculation": ["r²SCAN single point with force-theorem magnetic anisotropy, stopped by an error, 3 runs (20 atoms, 32 k-points, spin-polarised): 26 to 49 s each on 16 vCPUs (AMD EPYC), summing to 1.8 min."]}}